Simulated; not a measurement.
{"formula": "CrNiP2", "space_group": "Pmc2_1", "property": "magnetocrystalline anisotropy and orbital moments", "method": {"name": "r²SCAN with spin–orbit coupling, in the projected form, by second variation, summed by tetrahedra, without the spins' canting", "program": "dft", "known_error": "On 20 ferromagnetic metals in our tests, given their measured structures and orders, it had the measured easy direction for 16 and the anisotropy constant within a factor of two for 10, but another order can reverse its sign. r²SCAN has no unique form for spins that can tilt. On 60 random magnets with small cells, in the DFT code but with smearing, older PAW data and coarser k-meshes, the spin–orbit part in its multicollinear form, which we trust less, differed from the projected form's by a median of 21%, and had the other sign for 6."}, "notes": ["The anisotropy is for 0 K, and includes the dipolar energy. We haven't tested the orbital moments against measurements.", "An element's sites are numbered as they come in the structure.", "The remaining notes are on the crystal's structure and ground state.", "r²SCAN puts the magnetic metals Cr, Fe and Co too low in energy beside many of their compounds, so one that has been made can seem unstable, most of all where that element is among its competing phases.", "r²SCAN can give a metal moments that are too large, or that the real one lacks, and can choose the wrong order."], "structure": {"cell": {"a": 3.235, "b": 5.792, "c": 5.249}, "sites": [["Cr", "2a", 0, 0.0526, 0], ["Ni", "2b", 0.5, 0.4509, 0.001], ["P", "2a", 0, 0.3227, 0.3146], ["P", "2b", 0.5, 0.1822, 0.6889]], "relaxed_in": "r²SCAN", "starting_structure": "a calculated one, made by putting other elements into a structure from the Materials Project or the Crystallography Open Database and relaxing it with the learned potential PET-OMat"}, "values": {"anisotropy_constant_MJ_per_m3": 0.044, "anisotropy_energy_meV_per_magnetic_atom": 0.013, "easy_axis": "a", "hard_axis": "b", "direction_is_clear_of_the_k_point_error": true, "orbital_moments_μB": {"spins along a": {"Cr": 0.003}, "spins along c": {"Cr": -0.008}}}, "ground_state": {"method": "r²SCAN", "program": "dft", "energy_above_hull_meV_per_atom": 44, "magnetic_order": "antiferromagnetic"}, "notes_on_the_results": {"notes": ["In the calculated order, spins are parallel out to 2.69 Å, and opposed in all of the Cr–Cr pairs at 3.24 Å and in all at 4.21 Å. The real crystal's pattern can be another.", "Spin–orbit coupling is added to the collinear state by second variation. In r²SCAN the spin moments within atomic spheres are Cr ±1.59, P1 ±0.06 μB.", "The easiest direction is a. Spins along c cost 0.0134 meV per magnetic atom more, and along b, the hardest, 0.0496. The barrier between the first two is K = 0.044 MJ/m³, to within about 0.012 from the k-points and how they are summed.", "In meV per magnetic atom, the energy along c less that along a is made of +0.055 from spin–orbit coupling in second variation with smearing, −0.006 from removing the smearing and −0.036 from the dipolar fields between the atoms (without a sample's shape). Half the change in each element's spin–orbit energy is Cr +0.070, Ni −0.017, P +0.001. That splits what two elements cause together equally between them, and would add up to the first part if second order were exact.", "Orbital moments are means over a site's atoms, projected on orthogonalised (Löwdin) atomic orbitals, in second variation, and positive where parallel to the atom's spin.", "The dipolar part is summed over the spin density of the run without spin–orbit coupling. It leaves out each atom's field on itself, taking an atom to be all the points that lie nearest to it. With touching spheres as the atoms, it would be −0.033 meV per magnetic atom, in place of −0.036.", "In its projected form, r²SCAN sees the spin density only along the direction that is being tested, so a tilt of the spins away from that direction has no exchange field. Symmetry lets the spins cant when they lie along some of these directions. The projected form leaves out the energy of that canting, which can exceed the whole anisotropy, and reverse its sign.", "The finest k-mesh has 1,728 points. The directions' energies are summed on it by tetrahedra, which have no smearing but converge more slowly with the k-mesh. The density, the spin and orbital moments and the elements' shares have a Gaussian smearing of 0.1 eV. The PAW data and the cutoff, of 528 eV, are the defaults of the DFT code."]}, "run_times": {"this_property": ["r²SCAN single point (16 atoms, 216 k-points, spin-polarised): 51 s on 8 vCPUs (Intel Xeon).", "NumPy and SciPy, dipolar sum over the spin density: 8 s on 8 vCPUs (Intel Xeon).", "r²SCAN single point with force-theorem magnetic anisotropy, continued from the converged state (16 atoms, 216 k-points, 1,728-point k-mesh for the non-self-consistent bands, spin-polarised): 6.5 min on 8 vCPUs (Intel Xeon).", "Together these used 60 vCPU-minutes."]}}